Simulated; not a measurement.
{"step": "NH* → H* + N*", "covered_by": "NH*, 10 in the cell, or 9.8 a nm²", "face": "Ru(0001)", "about": "Part of a network of reactions for the thermal atomic layer deposition of Ru on itself. The slab was cut from the crystal at rev-vdW-DF2's lattice (a = 2.711, c = 4.276 Å), and is 6.4 Å thick, with its lowest 50% of atoms held. In rev-vdW-DF2's tests of this slab with Cl, CO and an adatom, a finer k-mesh than the energies' moved an energy of adsorption by up to 0.01 eV (0.5%), a wider cell (where the site was the same) by 0.01 eV (0.6%), and more held layers by 0.07 eV (3.3%), where the percentages are of those energies' mean size.", "method": "Plane-wave PAW DFT in our DFT code. rev-vdW-DF2 made the structures and vibrations, from starts that learned potentials proposed, and r²SCAN+rVV10, optB88-vdW and RPBE are single points on those structures. optB88-vdW is close kin to rev-vdW-DF2, so their agreement shows little. RPBE has no dispersion, so it binds large fragments too weakly, to the slab and to each other. A star marks what is adsorbed. Energies are electronic, with no zero-point energy unless they say so. PET-MAD ran with D3 dispersion. The slab is Ru64, with its lowest 32 atoms held, in a cell of 1.02 nm² by 22.5 Å, with a dipole correction. Its k-mesh is 2×2 shifted for structures and 3×3 shifted for energies, which are extrapolated from a Gaussian smearing of 0.2 eV. Each energy had a search for lower electronic states. rev-vdW-DF2's also tested for a magnet, and the other methods have spin only where it found one. In a bond or a structure the slab's atoms are marked (s) and the layer's (l), and z is from the slab's highest atom under the layer alone. Atoms count as bonded within 1.22 times the sum of their covalent radii plus 0.1 Å, and hollows of different stacking aren't told apart. Wavenumbers are with the slab held still, so by the reduced mass the stretch of a bond to one of its atoms is too low, by up to about half where that atom is much the lighter. The layer is held still too, so the stretch of a heavy atom's bond to one of its light atoms can be several times too low. The layer's copies are spectators, and whatever the equation names is added to them. Every structure has that same count, which stay whole on the slab but are arranged anew, and its energy is taken against the layer alone, as its own search arranged it, which needn't be the lowest way. What is added can squeeze the spectators into the rest of a small cell, which can cost more than on a wide face at this coverage. Only a metal atom that is added, bare or in a complex, may bond to spectators, and not if one of its ligands is their like. Any other bond to one counts as another species, and so as another step. Whether such a layer would form, or last at a process's temperature, isn't tested here. Each reactant and product is at its lowest found, in a cell of its own with the whole layer.", "the_layer_alone_in_rev-vdW-DF2": {"copies_by_their_bonds": {"N to 3 Ru": 10}}, "search": "The learned potential PET-MAD began 18 scans and 40 guesses with the bonds half made, tried tops in 64 further arrangements of the spectators, and refined the lowest. DFT tried 2 of its lowest paths, and a lower one may exist. Moves between sites, of the spectators too, are taken to be faster than the step.", "known_errors": ["Against 15 barriers of small molecules on Ru, Rh, Ir and NiAl, derived from measurements (three are those of functionals that match molecular beams, one of them RPBE), the mean absolute error was 0.41 eV (46% of the mean size) in rev-vdW-DF2, 0.50 (55%) in r²SCAN+rVV10, 0.35 (39%) in optB88-vdW and 0.16 (18%) in RPBE. On average rev-vdW-DF2 put the 7 from the gas 0.56 eV (77%) too low, the 5 splittings on the surface 0.29 eV (31%) too low and the 3 recombinations 0.28 eV (22%) too high. In rev-vdW-DF2, 29 differences between them of over 0.2 eV (0.87 on average) were 58% off, and 86% had the right sign. So rev-vdW-DF2 missed our pass mark (0.2 eV and 25%, with differences under 50% off and 85% right in sign). RPBE met it. Trends between faces are barely tested. No measured case had a halogen, a precursor or a large ligand, or was on Mo or a silicide.", "That check is of clean faces. Among spectators only two values were checked, water's binding among O on Ru and CO's barrier to burning among O on Rh (with 0.44 of a layer, against the measured 0.5), and the mean absolute error was 0.18 eV (20% of the mean size) in rev-vdW-DF2, 0.33 (37%) in r²SCAN+rVV10, 0.18 (21%) in optB88-vdW and 0.27 (30%) in RPBE. These are too few for a pass.", "A lower arrangement may exist. A fragment that is no step's reactant has seldom had such a start.", "Of 161 random states and tops on covered faces, a search twice as long from another seed found one lower by over 0.1 eV for 29 (18%), by 1.12 eV at most, and only a higher one for 25. It found one for 1 of the 2 that had none.", "In 14 random cases with no spin in the narrower cells, VASP's r²SCAN+rVV10 gave the saddles' heights over their two ends within 0.008 eV of this program's on average (1.0% of their mean size), and 0.04 eV at worst."], "outcome": "The top is a saddle that was converged on DFT's forces, with a negative curvature along its mode. DFT relaxations from its two sides gave the structures before and after it. Those could stop at 0.05 eV/Å, so either may be a shelf and no true minimum.", "top_above_the_reactants_eV": {"covered": {"rev-vdW-DF2": 1.17, "r²SCAN+rVV10": 1.22, "optB88-vdW": 1.19, "RPBE": 1.17, "range": "0.05 eV, 4% of their mean size (0.05 eV without RPBE)"}, "clean": {"rev-vdW-DF2": 1.07, "r²SCAN+rVV10": 1.1, "optB88-vdW": 1.12, "RPBE": 1.09}}, "top_above_the_products_eV": {"covered": {"rev-vdW-DF2": 0.8, "r²SCAN+rVV10": 0.85, "optB88-vdW": 0.78, "RPBE": 0.76, "range": "0.09 eV, 11% of their mean size (0.07 eV without RPBE)"}, "clean": {"rev-vdW-DF2": 1.25, "r²SCAN+rVV10": 1.35, "optB88-vdW": 1.25, "RPBE": 1.24}}, "reaction_energy_eV": {"covered": {"rev-vdW-DF2": 0.37, "r²SCAN+rVV10": 0.37, "optB88-vdW": 0.41, "RPBE": 0.41, "range": "0.04 eV, 10% of their mean size (0.04 eV without RPBE)", "signs": "agree"}, "clean": {"rev-vdW-DF2": -0.18, "r²SCAN+rVV10": -0.25, "optB88-vdW": -0.13, "RPBE": -0.15}}, "rise_of_the_top_from_the_clean_face_eV": {"rev-vdW-DF2": 1.17, "r²SCAN+rVV10": 1.19, "optB88-vdW": 1.21, "RPBE": 1.35, "range": "0.18 eV, 15% of their mean size (0.04 eV without RPBE)", "signs": "agree"}, "rates": {"about": "By transition-state theory, at kT/h over the highest in free energy of the top and the two sides, with no tunnelling, diffusion or count of equivalent paths. Where two fragments meet, a constant is per site, and is to be multiplied by both coverages. The adsorbate's atoms vibrate harmonically on a rigid slab, with imaginary modes and those under 50 cm⁻¹ raised to that, which understates the entropy of what is loosely bound. They leave out the layer's own vibrations and the entropy of its arrangements.", "°C": [200, 300, 400], "forward": {"rev-vdW-DF2_zero_point_change_to_the_top_eV": -0.17, "rev-vdW-DF2_prefactor_over_the_top_at_300_°C_per_s": "1.6e+13", "log10_rate_constant_per_s": {"rev-vdW-DF2": [2.5, 4.4, 5.8], "r²SCAN+rVV10": [1.9, 3.9, 5.4], "optB88-vdW": [2.2, 4.2, 5.6], "RPBE": [2.5, 4.4, 5.8], "range": [0.6, 0.5, 0.4], "range_without_RPBE": [0.6, 0.5, 0.4]}}, "backward": {"rev-vdW-DF2_zero_point_change_to_the_top_eV": -0.04, "rev-vdW-DF2_prefactor_over_the_top_at_300_°C_per_s": "1.5e+13", "log10_rate_constant_per_s": {"rev-vdW-DF2": [5.1, 6.6, 7.6], "r²SCAN+rVV10": [4.5, 6.1, 7.2], "optB88-vdW": [5.2, 6.7, 7.7], "RPBE": [5.5, 6.9, 7.9], "range": [1.0, 0.8, 0.7], "range_without_RPBE": [0.7, 0.6, 0.5]}}}, "in_rev-vdW-DF2": {"apart": {"NH*": "N to 3 Ru", "H*": "H to 3 Ru", "N*": "N to 3 Ru"}, "along_the_path": {"before": {"eV_against_the_top_on_the_structures_mesh": -1.17, "parting_N1–H2_Å": 1.03, "bonded": "N to 3 Ru"}, "top": {"eV_against_the_top_on_the_structures_mesh": 0.0, "parting_N1–H2_Å": 1.56, "bonded": "N to 3 Ru; H to 1 Ru"}, "after": {"eV_against_the_top_on_the_structures_mesh": -0.3, "parting_N1–H2_Å": 2.26, "bonded": "N to 3 Ru; H to 1 Ru"}}, "at_the_top": {"bonds_to_the_slab_Å": {"N1–Ru(s)": [1.98, 1.98, 2.08], "H2–Ru(s)": [1.67]}, "bader_charge_e": -0.76, "bader_charges_e": {"N1": -0.78, "H2": 0.02}, "work_function_eV": {"the_layer_alone": 2.71, "with_it": 2.83}, "wavenumbers_cm-1": "989i 361 409 478 613 1778", "to_the_nearest_spectators_Å": ["N1–N(l) 3.02", "N1–N(l) 3.03", "H2–N(l) 3.13"], "structure_Å": "N1 0.00 0.00 1.26; H2 0.00 -1.54 1.51; Ru(s) 0.00 -1.53 -0.15; Ru(s) -1.27 0.69 -0.09; Ru(s) 1.27 0.69 -0.10; N(l) 2.61 1.52 1.12; N(l) -2.61 1.52 1.12; N(l) -2.64 -3.18 1.10"}}, "run_times": ["a search for a fragment's layers with the learned potential PET-MAD (104 atoms): 1,012 s on 16 vCPUs (AMD EPYC).", "anneals by molecular dynamics, and relaxations with a learned potential, and not DFT (84 atoms): 112 s on one shared H100.", "relaxations with a learned potential, and not DFT (84 atoms): 1 s on one shared H100.", "rev-vdW-DF2 relaxation of a slab in our DFT code, 5 runs (84 atoms): 34 to 62 s each on 16 vCPUs (AMD EPYC).", "rev-vdW-DF2 single point on a slab in our DFT code, with a search for lower electronic states, 3 runs (84 to 86 atoms): 15 to 262 s each on 16 vCPUs (AMD EPYC).", "a search for a fragment's poses with the learned potential PET-MAD (66 atoms): 71 s on 16 vCPUs (AMD EPYC).", "a search for a step's saddles with the learned potential PET-MAD, 2 runs (66 to 86 atoms): 209 to 574 s each on 16 vCPUs (AMD EPYC).", "a search for a fragment's poses among spectators with the learned potential PET-MAD (86 atoms): 141 s on 16 vCPUs (AMD EPYC).", "rev-vdW-DF2 search for a saddle and its ends in our DFT code, with the learned potential PET-MAD choosing the steps (86 atoms): 392 s on 16 vCPUs (AMD EPYC).", "r²SCAN+rVV10 single point on a slab in our DFT code, with a search for lower electronic states, 2 runs (84 to 86 atoms): 114 to 148 s each on 16 vCPUs (AMD EPYC).", "optB88-vdW single point on a slab in our DFT code, with a search for lower electronic states, 2 runs (84 to 86 atoms): 36 to 37 s each on 16 vCPUs (AMD EPYC).", "RPBE single point on a slab in our DFT code, with a search for lower electronic states, 2 runs (84 to 86 atoms): 31 to 43 s each on 16 vCPUs (AMD EPYC).", "rev-vdW-DF2 force constants of an adsorbate by finite differences in our DFT code (86 atoms): 138 s on 16 vCPUs (AMD EPYC)."]}